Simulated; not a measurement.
{"formula": "CsAgInBr6", "space_group": "C2", "property": "band gap", "method": {"name": "HSE06, without phonons or spin–orbit coupling", "program": "dft", "known_error": "We have no test on such magnets, and in our tests on 44 magnetic insulators of 3d metals HSE06 missed the measured gap by 0.7 eV on average."}, "notes": ["Whether the gap is direct is judged in the zone of the magnetic cell, which is twice as large as the crystal's primitive cell and folds its bands.", "HSE06 with spin–orbit coupling isn't set up here for magnets.", "Spin–orbit coupling, which is left out, may change this gap.", "The remaining notes are on the crystal's structure and ground state.", "r²SCAN+rVV10 can choose the wrong magnetic order, or give one to a crystal that really has none."], "values": {"band_gap_eV": 1.2, "gap_type": "indirect", "least_direct_gap_eV": 1.28, "band_gap_with_spin_orbit_eV": null, "sizes_of_the_largest_moments_within_atomic_spheres_μB": {"Ag": 0.33, "Br": 0.14}}, "structure": {"cell": {"a": 7.297, "b": 11.524, "c": 8.068, "beta": 94.4}, "sites": [["Cs", "2a", 0, 0, 0], ["Ag", "2b", 0, 0.3073, 0.5], ["In", "2b", 0, 0.6541, 0.5], ["Br", "4c", 0.1276, 0.473, 0.6953], ["Br", "4c", 0.1721, 0.7915, 0.7164], ["Br", "4c", 0.1924, 0.1509, 0.6728]], "relaxed_in": "r²SCAN+rVV10", "starting_structure": "a calculated one from the Alexandria database"}, "ground_state": {"method": "r²SCAN+rVV10", "program": "dft", "energy_above_hull_meV_per_atom": 82, "band_gap_eV": 0.47, "magnetic_order": "antiferromagnetic"}, "run_times": {"this_property": ["HSE06 single point with band energies (18 atoms, 12 k-points, bands at 6 k-points, spin-polarised): 60 s on 32 vCPUs (Intel Xeon)."]}}